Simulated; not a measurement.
{"material": "amorphous SiO₂/largely crystalline HfO₂ with an oxide layer of 75% Pb and 25% Sm", "family": "dipole layers between amorphous silica and largely crystalline hafnia", "design": {"dopant": "Pb", "codopant": "Sm", "share": 25}, "added_cations_1e14_per_cm2": {"Pb": 5.44, "Sm": 1.81}, "method": "Learned potentials made this structure. NEP89 quenched the two films, and PET-MAD relaxed them, and then, with every mass set to 25 u, melted the middle of the stack at 5000 K, held it at 3200 K for 4.5 ps, cooled it to 1400 K in 9 ps and then to 100 K, and relaxed it. r²SCAN in our DFT code at 500 eV (PAW, Γ point, dipole correction) then relaxed it for up to 12 steps, towards 0.12 eV/Å. Atoms tagged 0 stayed where the potentials put them, and those tagged 2 moved as one body. The undoped stacks' and crystalline oxides' values were calculated beforehand in our DFT code, with the same PAW files. A threshold shift is the vacuum step of a blank, which is the same stack with a layer of HfO₂, less this stack's. The learned potential is poor for open 4f shells, so it melted Y in place of Sm, and only the DFT relaxation tells the two apart. There Sm is trivalent, with its 4f electrons held in the core, so their levels are left out of the gap.", "check_against_measurements": "This method missed its check: for six elements, differences between mean shifts were 0.32 V off, where 0.25 was allowed and predicting no change gives 0.44. That supports a large change's direction, and not its size. The other quantities are unchecked. No measured shift was compared for Pb. No measured shift was compared for Sm.", "limits": "There is no silicon channel, gate metal or fixed charge, and the layer was put at the interface by hand. The potentials have no explicit long-range electrostatics. PET-MAD's energies favour large dipoles more than r²SCAN's do, so it probably exaggerates differences between layers. The slab's free faces can set its gap. The melt's height is fixed by an assumed volume for each oxide, which the added thickness mostly repeats.", "note": "This is one small glass. Its step scatters from glass to glass by 0.6 to 1.2 V, depending on the layer, so only the mean of many is a prediction. A state's shares are as our DFT code divides it among the atoms, and another division would give other shares.", "caution": "Some of these results are doubtful; see the notes after them.", "zero_of_the_shifts": "The blank only adds HfO₂ to HfO₂, which should shift nothing, yet its vacuum step lies 0.26 ± 0.05 V from that of the stack with no layer, for an unknown cause. So the zero of these shifts is unsure by about that much, and those from the blank were mostly more negative than the measured ones.", "threshold_shift_of_all_cells_V": {"mean": -0.701, "standard_error": 0.072, "cells": 126, "mean_from_the_stack_with_no_layer": -0.436}, "r2SCAN": {"vacuum_step_hafnia_less_silica_eV": -0.858, "slab_gap_eV": 3.604, "highest_filled_state_shares": {"Si": 0.0, "O": 0.94, "Hf": 0.04, "Pb": 0.02, "Sm": 0.0}, "lowest_empty_state_shares": {"Si": 0.02, "O": 0.45, "Hf": 0.03, "Pb": 0.46, "Sm": 0.03}, "threshold_shift_V": -1.446, "largest_force_left_eV_per_angstrom": 0.114, "dopants": {"Pb": {"effective_coordination_number": 3.97, "oxygen_bond_angstrom": 2.426, "share_of_its_oxygens_on_Si": 0.58, "share_of_its_oxygens_on_Hf": 0.54}, "Sm": {"effective_coordination_number": 5.83, "oxygen_bond_angstrom": 2.342, "share_of_its_oxygens_on_Si": 0.75, "share_of_its_oxygens_on_Hf": 0.5}}, "Si_O_Si_bridges": 39, "oxygens_on_one_Si": 18, "O_O_bonds": 0}, "structure_from_the_learned_potentials": {"cell_angstrom": [10.5, 10.5, 30.0], "elements": "Si O Si Si Si O O Si O O Si O O O O O Si O Si O O O O Si O Si Si O O O O Si O O O Si Si Si O O O Si Si Si Si O Si O O O O O O Si O O Si O O O O O O O O O Si O O Si O O Hf Hf O O O O Hf O Hf O O O O O O O Hf O O O O Hf Hf O O O Hf Hf O O Hf Hf O O O Hf O O O O O O O Hf Hf O Hf O O O O O O O O Hf O Hf O Hf Hf O O Hf O Hf O Hf O Hf Hf O Pb Pb O O O Sm O O Pb Pb O Pb O Sm Pb O O", "tags": "00010100000110000111010101100011010000111011011010101100001101001110101121222121112211121121222212212221221122112221221111221112121121122122111111111111111111111", "positions_angstrom": [[4.517, 4.554, 6.371], [3.075, 4.313, 7.064], [4.161, 9.939, 6.388], [8.382, 5.836, 12.468], [8.043, 7.101, 6.453], [4.333, 0.385, 10.372], [4.951, 3.144, 5.714], [3.866, 0.668, 8.869], [1.1, 3.578, 8.731], [8.564, 9.489, 8.819], [5.426, 1.963, 6.731], [1.06, 9.246, 12.93], [3.148, 10.284, 14.18], [9.339, 2.092, 8.459], [1.422, 2.11, 6.623], [8.844, 5.83, 5.857], [1.598, 0.598, 7.204], [4.951, 1.634, 14.856], [3.386, 0.284, 17.613], [9.933, 5.475, 12.02], [9.036, 8.365, 6.515], [5.527, 6.555, 12.446], [6.899, 2.22, 7.297], [10.196, 9.723, 13.726], [2.257, 0.732, 8.682], [6.226, 7.155, 11.109], [4.21, 0.906, 13.647], [7.51, 6.721, 7.951], [4.508, 1.939, 8.085], [8.569, 0.456, 6.562], [3.463, 8.899, 11.979], [2.601, 8.962, 13.377], [5.689, 4.797, 7.478], [3.714, 3.23, 21.028], [2.621, 10.382, 6.168], [6.006, 6.187, 8.25], [9.541, 4.578, 6.572], [8.461, 1.982, 7.078], [5.859, 8.709, 10.907], [5.81, 6.222, 9.853], [2.658, 7.661, 14.315], [9.264, 9.726, 7.352], [5.72, 5.0, 12.929], [8.543, 2.539, 16.662], [1.624, 3.633, 7.178], [4.343, 9.646, 16.826], [3.093, 3.492, 12.743], [5.227, 0.574, 5.916], [7.867, 6.996, 11.378], [0.638, 4.596, 6.313], [10.381, 3.187, 13.281], [5.017, 7.252, 7.529], [4.7, 1.172, 18.112], [4.744, 9.756, 11.454], [9.304, 4.631, 8.206], [4.519, 5.859, 5.38], [5.155, 7.275, 5.902], [0.322, 10.137, 7.397], [9.04, 9.732, 12.587], [8.498, 3.394, 15.272], [6.736, 7.377, 5.519], [5.31, 0.121, 12.716], [4.384, 8.617, 5.481], [4.37, 9.854, 8.027], [1.842, 4.077, 11.828], [9.928, 3.349, 10.689], [0.212, 4.01, 11.955], [8.979, 3.137, 6.056], [7.401, 1.422, 16.456], [10.008, 3.449, 9.091], [2.245, 1.208, 16.837], [10.086, 8.678, 15.002], [3.663, 3.031, 23.1], [1.912, 7.397, 19.753], [8.906, 1.62, 22.615], [3.665, 1.659, 24.574], [1.916, 4.149, 22.798], [9.19, 1.444, 19.284], [0.164, 3.034, 23.096], [7.056, 2.856, 20.75], [5.187, 2.191, 20.129], [9.392, 6.349, 16.696], [5.412, 1.62, 22.614], [3.661, 6.919, 24.545], [3.866, 6.861, 18.936], [0.126, 7.828, 20.791], [0.617, 3.336, 18.597], [1.918, 9.406, 22.786], [5.434, 5.611, 18.946], [4.342, 0.417, 20.616], [7.164, 4.479, 24.619], [8.2, 3.625, 17.83], [3.66, 4.477, 24.62], [0.167, 8.289, 23.066], [5.412, 5.627, 24.184], [8.912, 4.146, 22.804], [3.148, 8.586, 20.911], [3.669, 9.715, 24.604], [8.916, 0.364, 24.192], [9.269, 8.403, 16.876], [5.411, 4.147, 22.808], [0.166, 4.479, 24.613], [7.166, 8.286, 23.07], [6.336, 10.468, 17.163], [0.163, 6.919, 24.538], [5.409, 6.874, 22.592], [5.016, 3.725, 18.823], [8.677, 6.837, 20.465], [5.421, 9.404, 22.789], [1.916, 6.879, 22.588], [10.284, 0.746, 14.299], [5.959, 6.03, 17.123], [7.161, 1.661, 24.576], [0.168, 9.716, 24.604], [0.166, 1.66, 24.565], [8.814, 3.283, 19.845], [3.668, 8.286, 23.068], [7.161, 6.919, 24.547], [0.325, 5.324, 17.896], [0.392, 10.46, 20.325], [8.427, 6.301, 13.989], [2.197, 1.735, 19.64], [8.908, 6.875, 22.589], [7.17, 9.716, 24.61], [0.963, 4.591, 16.167], [1.731, 5.427, 19.628], [2.453, 9.948, 18.689], [1.915, 5.627, 24.177], [7.591, 8.604, 20.976], [7.161, 3.033, 23.101], [0.019, 3.161, 21.063], [8.961, 9.879, 19.779], [8.913, 5.627, 24.179], [9.478, 5.245, 19.523], [6.918, 5.936, 20.162], [5.419, 0.365, 24.193], [1.919, 1.622, 22.613], [1.795, 3.573, 20.336], [8.916, 9.404, 22.787], [1.919, 0.365, 24.19], [7.06, 10.422, 18.982], [2.36, 0.039, 20.82], [0.615, 1.157, 18.412], [10.034, 1.917, 16.757], [8.445, 1.826, 13.404], [4.406, 3.465, 15.965], [4.5, 4.161, 12.276], [7.414, 8.95, 16.481], [1.118, 7.248, 17.897], [0.957, 2.536, 15.199], [2.736, 3.747, 14.303], [10.008, 9.949, 17.913], [9.637, 8.725, 10.567], [0.566, 6.366, 14.548], [3.307, 1.878, 12.658], [3.81, 7.4, 16.492], [8.736, 8.023, 18.839], [7.596, 5.366, 15.818], [5.429, 8.897, 20.082], [5.76, 4.822, 14.524], [7.244, 4.628, 12.329]]}, "structure_after_r2SCAN": {"cell_angstrom": [10.5, 10.5, 30.0], "elements": "Si O Si Si Si O O Si O O Si O O O O O Si O Si O O O O Si O Si Si O O O O Si O O O Si Si Si O O O Si Si Si Si O Si O O O O O O Si O O Si O O O O O O O O O Si O O Si O O Hf Hf O O O O Hf O Hf O O O O O O O Hf O O O O Hf Hf O O O Hf Hf O O Hf Hf O O O Hf O O O O O O O Hf Hf O Hf O O O O O O O O Hf O Hf O Hf Hf O O Hf O Hf O Hf O Hf Hf O Pb Pb O O O Sm O O Pb Pb O Pb O Sm Pb O O", "tags": "00010100000110000111010101100011010000111011011010101100001101001110101121222121112211121121222212212221221122112221221111221112121121122122111111111111111111111", "positions_angstrom": [[4.517, 4.554, 6.371], [3.075, 4.313, 7.064], [4.161, 9.939, 6.388], [8.175, 5.981, 12.434], [8.043, 7.101, 6.453], [4.285, 0.505, 10.397], [4.951, 3.144, 5.714], [3.866, 0.668, 8.869], [1.1, 3.578, 8.731], [8.564, 9.489, 8.819], [5.426, 1.963, 6.731], [0.822, 9.63, 12.985], [2.988, 10.313, 14.325], [9.339, 2.092, 8.459], [1.422, 2.11, 6.623], [8.844, 5.83, 5.857], [1.598, 0.598, 7.204], [4.756, 1.624, 15.092], [2.988, 0.794, 17.762], [9.714, 5.624, 11.938], [9.036, 8.365, 6.515], [5.296, 6.636, 12.404], [6.899, 2.22, 7.297], [9.936, 10.071, 13.78], [2.257, 0.732, 8.682], [6.029, 7.257, 11.1], [4.016, 0.972, 13.826], [7.51, 6.721, 7.951], [4.508, 1.939, 8.085], [8.569, 0.456, 6.562], [3.195, 9.124, 11.99], [2.324, 9.148, 13.385], [5.689, 4.797, 7.478], [3.266, 3.915, 21.093], [2.621, 10.382, 6.168], [6.006, 6.187, 8.25], [9.541, 4.578, 6.572], [8.461, 1.982, 7.078], [5.618, 8.804, 10.961], [5.72, 6.289, 9.835], [2.301, 7.785, 14.213], [9.264, 9.726, 7.352], [5.52, 5.096, 12.919], [8.184, 3.076, 16.749], [1.624, 3.633, 7.178], [3.95, 10.119, 17.055], [2.901, 3.615, 12.866], [5.227, 0.574, 5.916], [7.663, 7.153, 11.366], [0.638, 4.596, 6.313], [10.088, 3.446, 13.294], [5.017, 7.252, 7.529], [4.277, 1.739, 18.203], [4.554, 9.89, 11.536], [9.304, 4.631, 8.206], [4.519, 5.859, 5.38], [5.155, 7.275, 5.902], [0.322, 10.137, 7.397], [8.812, 10.031, 12.61], [8.309, 3.817, 15.302], [6.736, 7.377, 5.519], [5.094, 0.229, 12.825], [4.384, 8.617, 5.481], [4.37, 9.854, 8.027], [1.664, 4.173, 11.91], [9.867, 3.423, 10.678], [0.03, 4.176, 11.957], [8.979, 3.137, 6.056], [6.868, 2.164, 16.65], [10.008, 3.449, 9.091], [1.868, 1.691, 16.938], [9.836, 9.03, 15.058], [3.189, 3.728, 23.172], [1.42, 8.053, 19.827], [8.432, 2.318, 22.687], [3.191, 2.356, 24.647], [1.442, 4.846, 22.87], [8.718, 2.018, 19.364], [-0.31, 3.732, 23.168], [6.586, 3.518, 20.778], [4.707, 2.838, 20.197], [8.988, 6.893, 16.742], [4.937, 2.318, 22.686], [3.187, 7.616, 24.618], [3.346, 7.468, 18.988], [-0.392, 8.559, 20.825], [0.157, 3.916, 18.688], [1.444, 10.103, 22.858], [4.916, 6.233, 18.944], [3.898, 1.059, 20.712], [6.689, 5.177, 24.691], [7.93, 4.276, 17.832], [3.186, 5.174, 24.692], [-0.308, 8.986, 23.138], [4.937, 6.324, 24.256], [8.438, 4.843, 22.876], [2.674, 9.214, 21.004], [3.195, 10.412, 24.676], [8.442, 1.062, 24.264], [8.976, 8.944, 16.965], [4.937, 4.844, 22.88], [-0.309, 5.176, 24.685], [6.692, 8.983, 23.143], [5.939, 11.003, 17.109], [-0.312, 7.616, 24.61], [4.935, 7.571, 22.664], [4.542, 4.334, 18.833], [8.166, 7.443, 20.527], [4.946, 10.101, 22.861], [1.441, 7.576, 22.66], [9.958, 1.076, 14.395], [5.395, 6.623, 17.091], [6.686, 2.358, 24.648], [-0.307, 10.414, 24.676], [-0.309, 2.357, 24.638], [8.386, 3.862, 19.922], [3.193, 8.984, 23.14], [6.686, 7.616, 24.619], [-0.152, 5.907, 17.986], [-0.041, 11.148, 20.429], [8.172, 6.52, 13.927], [1.796, 2.361, 19.716], [8.433, 7.573, 22.661], [6.696, 10.413, 24.682], [0.626, 5.161, 16.298], [1.221, 6.068, 19.725], [2.011, 10.507, 18.836], [1.441, 6.324, 24.249], [7.13, 9.244, 21.036], [6.686, 3.73, 23.173], [-0.436, 3.805, 21.137], [8.535, 10.43, 19.834], [8.439, 6.324, 24.251], [8.993, 5.85, 19.627], [6.384, 6.635, 20.146], [4.944, 1.062, 24.265], [1.445, 2.32, 22.685], [1.341, 4.2, 20.4], [8.442, 10.101, 22.859], [1.445, 1.062, 24.262], [6.657, 10.906, 18.933], [1.921, 0.681, 20.936], [0.196, 1.714, 18.553], [9.6, 2.328, 16.892], [8.147, 2.158, 13.499], [4.229, 3.655, 16.091], [4.312, 4.21, 12.303], [7.176, 9.62, 16.426], [0.579, 7.881, 17.982], [0.588, 3.021, 15.334], [2.543, 3.975, 14.401], [9.662, 10.469, 18.054], [9.499, 8.894, 10.706], [0.187, 6.726, 14.566], [3.113, 1.991, 12.892], [3.277, 7.929, 16.576], [8.258, 8.567, 18.868], [7.202, 5.834, 15.882], [4.978, 9.532, 20.128], [5.551, 4.952, 14.509], [7.052, 4.756, 12.305]]}, "notes_on_the_results": {"known_limit": "Where our DFT code holds a lanthanide's 4f shell in the core, it uses pslibrary's PAW files with an added f projector. That projector was set by agreement with VASP, so a repeat in VASP isn't wholly independent. "}, "run_times": ["melt and quench of 2 cells with the learned potential PET-MAD, 64 runs (161 atoms): 2,015 to 6,331 s each on 4 vCPUs (AMD EPYC, Intel Xeon).", "r²SCAN relaxation in our DFT code, 127 runs (161 atoms): 126 to 974 s each on 16 vCPUs (AMD EPYC, Intel Xeon).", "HSE06 single point in our DFT code, 4 runs (161 atoms): 677 to 1,255 s each on 16 vCPUs (AMD EPYC, Intel Xeon)."]}